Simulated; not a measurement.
{"title": "Selective deposition: Hf(NMe₂)₄ [tetrakis(dimethylamido)hafnium] on a layer of the inhibitor aniline on amorphous Al₂O₃ with 7.2 F per nm²", "layer": {"each_molecule_binds_by": "aniline → aniline*", "molecules_in_the_full_cell": 1, "molecules_per_nm2": 0.9, "note": "The layer is taken as given here, whether or not it would form and last at a process's temperature."}, "notation": "A star marks what is bound to the surface, and an inhibitor's group is written as its formula in square brackets.", "series": [{"series": "Selective deposition: Hf(NMe₂)₄ [tetrakis(dimethylamido)hafnium] on a layer of aniline on each surface", "what_changes": "the surface"}, {"series": "Selective deposition: each precursor on a layer of aniline on amorphous Al₂O₃ with 7.2 F per nm²", "what_changes": "the precursor"}, {"series": "Selective deposition: Hf(NMe₂)₄ [tetrakis(dimethylamido)hafnium] on a layer of each inhibitor on amorphous Al₂O₃ with 7.2 F per nm²", "what_changes": "the inhibitor"}], "method": {"slab": "The slab was cut from a glass that the learned potential PET-MAD-S 1.6 quenched from the melt, and that r²SCAN+rVV10 relaxed to zero stress. Its lower part is held, and carries three split water molecules. That potential placed the water, and annealed the slab, and r²SCAN+rVV10 then chose among several forms. The top's F atoms took the places of the hydroxyls from four split water molecules. Learned potentials proposed the layer's packing. For this record DFT relaxed all but the 52 held atoms of the slab's 117 (Al₃₆C₆H₁₃NO₅₃F₈), in a periodic cell of 10.36 by 10.70 Å at 90° (1.11 nm²) that is 30 Å high.", "dft": "Plane-wave PAW DFT, with a cutoff of 570 eV (around which the plane waves fade out), the Γ point alone, Gaussian smearing of 0.01 eV and a dipole correction. Each gas is one molecule in a box, at the same cutoff. Structures were converged on r²SCAN+rVV10's own forces, to 0.05 eV/Å, or at worst 0.1, unless a doubt says otherwise, by our optimiser, in which a learned potential only chooses the next point. Each energy is then a single point with a search for lower electronic states, magnetic ones included. The values in HSE06-D3(BJ), optB88-vdW, rev-vdW-DF2 and ωB97M-V are such single points on r²SCAN+rVV10's structures, and not those methods' own minima or saddles. The values on a finer k-mesh are single points on the same structures.", "search": "The structures were proposed by the potential PET-MAD (PET-MAD-S 1.6, learned from r²SCAN without spin), with D3(BJ) added. For binding, the whole precursor was dropped on the layer from up to 32 starts, and the lowest were briefly annealed with the layer. A reaction's own start counts as bound too, unless the potential's way in to it has a hump that would hinder it. A lower start behind such a hump is noted, or listed as a reaction if it binds by over 1.8 eV. Each search's energies count from the lowest, in DFT, of a few forms of the layer alone, among them any lower one that it had itself made. These reactions were searched, unless a note says otherwise: up to three sorts with the face itself, at the roomiest places that the layer leaves, and the likeliest of a few sorts of attack on the inhibitor. For each, the precursor was lowered into the layer from up to 32 starts, held with its bonds half made, and annealed. The lowest structures were climbed to saddles, or scanned along those bonds. Where the top was low, the precursor was also drawn back out by stages, to look for a higher point on its way in. DFT then converged the best path's top and its products, but didn't follow the path between them. A saddle has a negative curvature in DFT along the reacting bonds, and may have soft unstable motions besides. Where none was reached, the top is a structure that springs held, without the springs' energy, which can lie above or below the true saddle. Where the way in has a top too, the values are for the one whose free energy at 500 K is estimated to be higher, and each rate takes whichever is higher by its own method and temperature. A second learned potential also annealed some of the best structures, and its structure is used where DFT found that clearly lower. A lower pose or path, or another reaction altogether, may exist.", "states": "All of these are r²SCAN+rVV10's, unless a key names another method. An atom's number is its place in the cell, and a bonded neighbour is any atom within about 1.3 times the sum of the covalent radii, which at a saddle can be a mere contact. Energies count from the surface before the step, with any arriving gas far away. A slab's gap and edges are those of the whole thin slab at its k-points, surface states and underside included, so they aren't the material's own. The dipole is the whole cell's, and is positive where its positive end is on top. The room above a site is the mean distance to the inhibitors' nearest heavy atom from points 1.5, 3 and 4.5 Å above it, each counted up to 6 Å. Positions are those of the precursor and the atoms that hold it, with the vacuum along +z.", "rates": "Rates are by transition-state theory, from each named method's energies on r²SCAN+rVV10's structures, with a value for each temperature. The spread is the range of the methods' logarithms. rev-vdW-DF2 and optB88-vdW are close kin, so their agreement shows little. Gases are ideal, with their translation, rigid rotation, symmetry number and spin. Calculated vibrations are r²SCAN+rVV10's harmonic ones, of the whole molecule and of the surface's light atoms that it engages. A small imaginary one counts as real, and any under 50 cm⁻¹ is raised to that. Estimated vibrations come from a rule of ours, which turns a gas's rigid motions into soft vibrations and is fitted to calculated ones, so their prefactors are only typical ones. On 919 calculated states, most of them outside that fit, it misses the free energy's thermal part by 12% on average (about 13-fold in a rate at 280 °C), and by far more with bulky ligands, so it's shifted to match a like calculated state where there is one. For a bulky precursor that is bonded or reacting on an insulator's layer, that shift instead comes from fits of ours to how tightly its structure is held, made on about 4,000 calculated states. With each face left out in turn, they miss those states' thermal part by 5% on average (about threefold in a rate at 250 °C). They're less sure in the most crowded states, and at a top that is no saddle. Every site is taken to cover 0.2 nm², to match the calculated one, to ignore its neighbours and to trap each molecule that strikes it while it's empty. Desorption follows from that by detailed balance. “At once” marks a constant over kT/h, about 10¹³ s⁻¹, where this theory fails and no spread is given. A reaction's rate is how fast an unreacted site is converted for good, if that were its only reaction. A product can fall back until its by-product leaves, or until a further step uses it up, which is assumed to take a second. Only the time that a site spends unreacted is counted, so a rate can exceed that step's. The rate includes the wait for a molecule, so it can't exceed the collisions, and methods that all reach that limit may still differ on the barrier. Tunnelling, other conformers and a weakly bound molecule's free gliding are left out, so the spread isn't the whole error. These are single steps on an ideal face, and not rates of growth."}, "known_errors": ["This method's transition states missed our check against measurements: r²SCAN+rVV10 put 18 of 19, mostly of small molecules on silicon and metals, lower against the gas than experiments do, and was off by 0.38 eV on average (76% of their mean size, or 3.7 decades in a rate at 250 °C), and rev-vdW-DF2 by 0.30 eV (59%). A second check judged r²SCAN+rVV10's mean errors by pass marks that we fixed beforehand. Its measurements are mostly of small molecules, and its desorptions mostly of weakly bound ones, near 200 K. The 55 free-energy barriers to desorption from metals were 22% off, mostly too high, which passes, but is no better than guessing one value for all (rev-vdW-DF2 was 30% off, mostly too low, and misses). Without Au and Ag r²SCAN+rVV10's error is 32%, which would miss. The 31 on bare oxides and graphite were 18% off, which passes (rev-vdW-DF2 was 29% off, and misses). The 20 prefactors of desorption were 1.5 decades off, mostly too high, which only just passes, but is no better than guessing one value for all. The 16 free-energy barriers to a first reaction on metals were 26% off, mostly too low, which misses (rev-vdW-DF2 was 26% off, mostly too low, and misses). The 14 free-energy barriers to a layer's decomposition on metals were 51% off, mostly too high, which misses, and is no better than guessing one value for all (rev-vdW-DF2 was 50% off, and misses). The worst was four times too high, in a perfect layer that left its fragments no free site, and 3 more layers gave no value. The 10 chances that a precursor reacts at a collision were 4.2 decades off, too high in 8, which misses, and is no better than guessing one value for all (rev-vdW-DF2 was 4.0 decades off, too high in 8, and misses). About half of those references are our estimates from the dose that saturates a face, whereas the calculation is for its best site. The 12 chances that H₂ or CH₄ reacts at a collision with a metal were 1.6 decades off, too high in 12, which passes (rev-vdW-DF2 was 1.0 decades off, too high in 10, and passes). The 43 full layers' densities were 27% off, which misses. On metals the outcome was right for 42 of 43 molecules that react on heating, and 18 of 27 that leave whole, which misses. Another 5 of its slowest cases hadn't ended. No rate was checked for a precursor of Mo, Ru or Hf, on a native oxide, or for any precursor on a layer.", "The layer is one packing in a small periodic cell, on an ideal slab, and a missing molecule repeats in every cell. A real layer has a range of gaps, and boundaries and dirt, and can spread aside to make room. A co-reactant can also change it, as by hydrolysing a silane's remaining ligands. So these numbers don't say whether a real film grows. No barrier in a layer has been checked against a measurement.", "Forty cases on layers were searched again, from another seed and with twice the effort. In r²SCAN+rVV10, 76 bound states moved by 0.06 eV on average (5% of the binding), and three were lower by 0.2 to 0.9 eV. 126 reactions' tops moved by 0.15 eV (13% of their mean distance from the gas's level): 12 were lower by 0.2 to 1.3 eV, and 14 higher by 0.2 to 1.0. So the fastest rate at 250 °C moved over a hundredfold on 17 of 75 faces. Both searches share their potentials and their rules for sites, and can miss the same path.", "Outside the rates, energies are electronic ones, extrapolated to no smearing, with no zero-point, thermal or entropy terms and no spin–orbit coupling. They hold for this slab and coverage, and the slab's size wasn't varied for this case.", "These are calculated steps on ideal slabs, and no forecast of whether or where a film grows, even where the methods agree. A rule that we built on such steps called 22 of 50 published cases of selective deposition rightly (44%), where always saying “no selectivity” gets 25.", "The fluorinated Al₂O₃ slab isn't in its lowest form. The values here count from the slab as it was prepared, unless they say otherwise."], "doubts": ["This is one patch of 1.1 nm² of one glass, whose sites differ from each other and from other patches'."], "on_the_full_layer": {"the_layer_alone": {"room_above_the_roomiest_site_Å": 5.1, "gap_eV": {"r²SCAN+rVV10": 3.75, "HSE06-D3(BJ)": 4.36}, "band_edges_from_the_vacuum_eV": {"r²SCAN+rVV10": {"highest_filled": -6.9, "lowest_empty": -3.14}, "HSE06-D3(BJ)": {"highest_filled": -7.35, "lowest_empty": -2.98}}, "dipole_e_Å": -0.91}, "reactions": [{"sort": "scission of its Hf–NMe₂ bond", "equation": "Hf(NMe₂)₄ → Hf(NMe₂)₃* + NMe₂*"}, {"sort": "an attack at the inhibitor's own N–H", "equation": "[C₆H₆N]H* + Hf(NMe₂)₄ → [C₆H₆N]Hf(NMe₂)₃* + HNMe₂"}], "rates": {"celsius": [150, 250, 350], "gas_pressure_Pa": 10, "log10_collisions_with_a_site_per_second": [4.1, 4.1, 4.0], "the_whole_molecule": {"vibrations": "estimated", "entropy_of_adsorption_J_per_mol_K_at_250_C_and_1_bar": -276, "log10_share_of_sites_taken_if_it_did_not_react": {"r²SCAN+rVV10": [-0.5, -3.8, -6.2], "rev-vdW-DF2": [-4.9, -7.5, -9.3], "optB88-vdW": [-0.1, -3.1, -5.6], "HSE06-D3(BJ)": [-1.7, -4.9, -7.0], "ωB97M-V": [0.0, -2.4, -4.9], "spread": [4.9, 5.1, 4.4]}}, "reactions": [{"equation": "Hf(NMe₂)₄ → Hf(NMe₂)₃* + NMe₂*"}, {"equation": "[C₆H₆N]H* + Hf(NMe₂)₄ → [C₆H₆N]Hf(NMe₂)₃* + HNMe₂, where the inhibitor's group is in square brackets", "vibrations": "calculated and estimated", "over_its_transition_state_from_the_bound_molecule": {"log10_prefactor_per_second_at_250_C": 13.7, "arrhenius_activation_energy_eV_at_250_C": {"r²SCAN+rVV10": 0.51, "rev-vdW-DF2": 0.31, "optB88-vdW": 0.4, "HSE06-D3(BJ)": 0.42, "ωB97M-V": 0.72}, "log10_rate_constant_per_second": {"r²SCAN+rVV10": [7.6, 8.8, 9.5], "rev-vdW-DF2": [10.0, 10.7, 11.2], "optB88-vdW": [8.9, 9.8, 10.4], "HSE06-D3(BJ)": [8.7, 9.6, 10.3], "ωB97M-V": [5.1, 6.7, 7.8], "spread": [4.9, 4.0, 3.4]}}, "log10_reverse_rate_constant_per_second": {"r²SCAN+rVV10": [8.5, 9.5, 10.2], "rev-vdW-DF2": [9.8, 10.6, 11.1], "optB88-vdW": [9.0, 9.9, 10.5], "HSE06-D3(BJ)": [9.2, 10.1, 10.6], "ωB97M-V": [6.2, 7.6, 8.6], "spread": [3.6, 3.0, 2.5]}, "desorption_of_its_by_product": {"log10_prefactor_per_second_at_250_C": 18.3, "arrhenius_activation_energy_eV_at_250_C": {"r²SCAN+rVV10": 0.81, "rev-vdW-DF2": 0.7, "optB88-vdW": 0.88, "HSE06-D3(BJ)": 0.74, "ωB97M-V": 0.9}, "log10_rate_constant_per_second": {"r²SCAN+rVV10": [8.7, 10.6, 11.8], "rev-vdW-DF2": [10.0, 11.6, 12.7], "optB88-vdW": [7.8, 9.8, 11.2], "HSE06-D3(BJ)": [9.5, 11.2, 12.3], "ωB97M-V": [7.5, 9.6, 11.0], "spread": [2.5, 2.0, 1.7]}}, "log10_chance_that_a_colliding_molecule_reacts_before_it_leaves": {"r²SCAN+rVV10": [0.0, -0.1, -0.8], "rev-vdW-DF2": [-0.1, -1.0, -2.1], "optB88-vdW": [0.0, 0.0, -0.1], "HSE06-D3(BJ)": [0.0, -0.1, -0.9], "ωB97M-V": [0.0, -0.2, -1.2], "spread": [0.1, 1.0, 2.0]}, "log10_rate_per_site_per_second_if_it_were_the_only_reaction": {"r²SCAN+rVV10": [4.1, 4.0, 3.3], "rev-vdW-DF2": [4.1, 3.1, 1.9], "optB88-vdW": [4.1, 4.1, 4.0], "HSE06-D3(BJ)": [4.1, 4.0, 3.2], "ωB97M-V": [4.1, 3.9, 2.9], "spread": [0.0, 1.0, 2.1]}}]}}, "run_times": ["annealing of the layer with the learned potential PET-MAD and D3(BJ) (117 atoms): 239 s on 16 vCPUs (Intel Xeon).", "search for the precursor's poses on the layer with the learned potential PET-MAD and D3(BJ) (154 atoms): 881 s on 16 vCPUs (AMD EPYC).", "search for the precursor's reaction in the layer with the learned potential PET-MAD and D3(BJ), 2 runs (154 atoms): 2,758 to 4,079 s each on 16 vCPUs (AMD EPYC, Intel Xeon).", "r²SCAN+rVV10 relaxation of a molecule in the DFT code, with the learned potential PET-MAD choosing the steps (37 atoms): 141 s on 16 vCPUs (AMD EPYC).", "r²SCAN+rVV10 single point of a molecule in the DFT code, with a search for lower electronic states, 2 runs (37 atoms): 51 to 52 s each on 16 vCPUs (AMD EPYC).", "r²SCAN+rVV10 relaxation, with the learned potential PET-MAD choosing the steps, 8 runs (117 to 154 atoms): 41 to 226 s each on 16 vCPUs (AMD EPYC, Intel Xeon).", "anneals by molecular dynamics, and relaxations with a learned potential, and not DFT, 4 runs (154 atoms): 146 to 184 s each on one shared H100.", "r²SCAN+rVV10 single point, with a search for lower electronic states, 8 runs (117 to 154 atoms): 91 to 473 s each on 16 vCPUs (AMD EPYC, Intel Xeon).", "r²SCAN+rVV10 held relaxation, with the learned potential PET-MAD choosing the steps (154 atoms): 84 s on 16 vCPUs (AMD EPYC).", "r²SCAN+rVV10 search for a saddle in the DFT code, with the learned potential PET-MAD choosing the steps (154 atoms): 1,259 s on 16 vCPUs (Intel Xeon).", "r²SCAN+rVV10 relaxation of a molecule in the DFT code, with the learned potential PET-MAD choosing the steps (10 atoms): 38 s on 8 vCPUs (AMD EPYC).", "r²SCAN+rVV10 single point of a molecule in the DFT code, with a search for lower electronic states, 2 runs (10 atoms): 30 to 46 s each on 8 vCPUs (AMD EPYC, Intel Xeon).", "rev-vdW-DF2 single point, with a search for lower electronic states (117 atoms): 135 s on 16 vCPUs (Intel Xeon).", "optB88-vdW single point, with a search for lower electronic states (117 atoms): 65 s on 16 vCPUs (AMD EPYC).", "HSE06-D3(BJ) single point, with a search for lower electronic states (117 atoms): 228 s on 16 vCPUs (Intel Xeon).", "ωB97M-V single point, with a search for lower electronic states (117 atoms): 1,234 s on 16 vCPUs (Intel Xeon).", "rev-vdW-DF2 single point of a molecule in the DFT code, with a search for lower electronic states (37 atoms): 38 s on 16 vCPUs (AMD EPYC).", "optB88-vdW single point of a molecule in the DFT code, with a search for lower electronic states (37 atoms): 36 s on 16 vCPUs (AMD EPYC).", "HSE06-D3(BJ) single point of a molecule in the DFT code, with a search for lower electronic states (37 atoms): 13 s on one H100.", "ωB97M-V single point of a molecule in the DFT code, with a search for lower electronic states (37 atoms): 27 s on one H100.", "rev-vdW-DF2 single point of a molecule in the DFT code, with a search for lower electronic states (10 atoms): 28 s on 8 vCPUs (Intel Xeon).", "optB88-vdW single point of a molecule in the DFT code, with a search for lower electronic states (10 atoms): 27 s on 8 vCPUs (Intel Xeon).", "HSE06-D3(BJ) single point of a molecule in the DFT code, with a search for lower electronic states (10 atoms): 36 s on 8 vCPUs (Intel Xeon).", "ωB97M-V single point of a molecule in the DFT code, with a search for lower electronic states (10 atoms): 141 s on 8 vCPUs (Intel Xeon).", "rev-vdW-DF2 single points on 6 structures in the DFT code, with a search for lower electronic states (154 atoms): 511 s on 16 vCPUs (AMD EPYC).", "optB88-vdW single points on 6 structures in the DFT code, with a search for lower electronic states (154 atoms): 490 s on 16 vCPUs (AMD EPYC).", "HSE06-D3(BJ) single points on 6 structures in the DFT code, with a search for lower electronic states (154 atoms): 1,253 s on 16 vCPUs (AMD EPYC).", "ωB97M-V single points on 6 structures in the DFT code, with a search for lower electronic states (154 atoms): 3,847 s on 16 vCPUs (AMD EPYC).", "r²SCAN+rVV10 single points on 6 structures in the DFT code, with a search for lower electronic states (154 atoms): 1,399 s on 16 vCPUs (AMD EPYC).", "r²SCAN+rVV10 force constants by finite differences in the DFT code, 5 runs (37 to 154 atoms): 120 to 2,726 s each on 16 vCPUs (AMD EPYC, Intel Xeon)."]}